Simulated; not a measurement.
{"formula": "Mg2Pt3Cu2", "space_group": "Cmmm", "property": "plasma frequency and Fermi velocity", "method": {"name": "r²SCAN", "program": "The DFT code and BoltzTraP2 26.3.1", "known_error": "In our tests on 28 metals, its plasma frequencies missed the measured ones by 13% in the median and were mostly too high, most of all in the magnets Fe and FeSn, at 1.7 and 2.6 times the measured."}, "notes": ["BoltzTraP2 interpolated the bands from 371 irreducible k-points. The sums over the Fermi surface are at 300 K, without spin–orbit coupling. The plasma frequency is Drude's, unscreened. All electrons are taken to have one mean free path λ, which isn't calculated. Correlations that make electrons heavier are left out."], "structure": {"cell": {"a": 3.864, "b": 18.561, "c": 2.827}, "sites": [["Mg", "4i", 0, 0.0778, 0], ["Pt", "2c", 0.5, 0, 0.5], ["Pt", "4j", 0, 0.3456, 0.5], ["Cu", "4i", 0, 0.2159, 0]], "relaxed_in": "r²SCAN", "starting_structure": "a calculated one from the Alexandria database"}, "values": {"plasma_frequency_eV": 5.73, "rms_fermi_velocity_1e5_m_per_s": 7.69, "resistivity_times_mean_free_path_1e-16_ohm_m2": 12.2, "lowest_plasma_frequency_eV": 5.17, "highest_plasma_frequency_eV": 6.05, "resistivity_times_mean_free_path_along_best_axis_1e-16_ohm_m2": 10.3, "resistivity_times_mean_free_path_along_worst_axis_1e-16_ohm_m2": 14.8}, "ground_state": {"method": "r²SCAN", "program": "dft", "energy_above_hull_meV_per_atom": 105, "magnetic_order": "none"}, "notes_on_the_results": {"notes": ["The plasma frequency is 6.05 eV along c, 5.92 along a and 5.17 along b, with a root mean square of 5.73. On their own k-mesh, these sums have 0.31 states per eV and atom at the Fermi level.", "The resistivity times λ is 10.3 × 10⁻¹⁶ Ω m² along c, 12.4 along a and 14.8 along b, with a harmonic mean of 12.2."]}, "run_times": {"this_property": ["r²SCAN single point with band energies (7 atoms, 480 k-points, bands at 135 k-points): 31 s on 4 vCPUs (Intel Xeon).", "r²SCAN single point with band energies, 2 runs (7 atoms, 480 k-points): 11 s (bands at 320 k-points) and 15 s (bands at 371 k-points) on 16 vCPUs.", "BoltzTraP2, band interpolation and Boltzmann transport, 2 runs (7 atoms, 8 bands): 15 s (135 irreducible k-points) and 15 s (371 irreducible k-points) on 4 vCPUs (AMD EPYC).", "Together these used 11 vCPU-minutes."]}}